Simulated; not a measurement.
{"formula": "YCr6P4", "space_group": "P-6m2", "property": "plasma frequency and Fermi velocity", "method": {"name": "r²SCAN", "program": "The DFT code and BoltzTraP2 26.3.1", "known_error": "In our tests on 28 metals, its plasma frequencies missed the measured ones by 13% in the median and were mostly too high, most of all in the magnets Fe and FeSn, at 1.7 and 2.6 times the measured."}, "notes": ["BoltzTraP2 interpolated the bands from 816 irreducible k-points. The sums over the Fermi surface are at 300 K, without spin–orbit coupling, averaged over magnetic domains. The plasma frequency is Drude's, unscreened. All electrons are taken to have one mean free path λ, which isn't calculated. Correlations that make electrons heavier are left out.", "These are the figures of the magnetic order that is given, and can change much with that order.", "The remaining notes are on the crystal's structure and ground state.", "r²SCAN puts the magnetic metals Cr, Fe and Co too low in energy beside many of their compounds, so one that has been made can seem unstable, most of all where that element is among its competing phases.", "r²SCAN can give a metal moments that are too large, or that the real one lacks, and can choose the wrong order.", "r²SCAN's large moments on Cr made several metals' volumes over 5% too large in our tests."], "caution": "The crystal's structure or ground state is in some doubt; see the notes after the results.", "structure": {"cell": {"a": 7.099, "c": 3.624}, "sites": [["Y", "1a", 0, 0, 0], ["Cr", "3j", 0.5388, 0.4612, 0], ["Cr", "3k", 0.2078, 0.7922, 0.5], ["P", "1c", "1/3", "2/3", 0], ["P", "3k", 0.8206, 0.1794, 0.5]], "relaxed_in": "r²SCAN", "starting_structure": "a guess, made by putting other elements into a structure that a learned potential had relaxed, and scaling its cell"}, "values": {"plasma_frequency_eV": 1.46, "rms_fermi_velocity_1e5_m_per_s": 1.97, "resistivity_times_mean_free_path_1e-16_ohm_m2": 52.2, "lowest_plasma_frequency_eV": 1.29, "highest_plasma_frequency_eV": 1.74, "resistivity_times_mean_free_path_along_best_axis_1e-16_ohm_m2": 43.0, "resistivity_times_mean_free_path_along_worst_axis_1e-16_ohm_m2": 58.4}, "ground_state": {"method": "r²SCAN", "program": "dft", "energy_above_hull_meV_per_atom": 35, "magnetic_order": "antiferromagnetic"}, "notes_on_the_results": {"notes": ["The plasma frequency is 1.29 eV in the ab plane and 1.74 along c, with a root mean square of 1.46. On their own k-mesh, these sums have 0.30 states per eV and atom at the Fermi level.", "The resistivity times λ is 58.4 × 10⁻¹⁶ Ω m² in the ab plane and 43.0 along c, with a harmonic mean of 52.2.", "The remaining notes are on the crystal's structure and ground state.", "A non-collinear magnetic order, of which none was calculated, is likely to be lower.", "In its magnetic order, a distortion strains the crystal by up to 0.3% and shifts atoms by up to 0.08 Å, which is averaged out in the structure that is given."]}, "run_times": {"this_property": ["r²SCAN single point with band energies, 8 runs (22 atoms, 270 k-points, spin-polarised): from 41 s (bands at 54 k-points) to 3.0 min (bands at 408 k-points) on 16 vCPUs (AMD EPYC), summing to 18 min.", "BoltzTraP2, band interpolation and Boltzmann transport, 4 runs (22 atoms, 16 bands): from 5 s (54 irreducible k-points) to 7 s (816 irreducible k-points) on 4 vCPUs (AMD EPYC), summing to 22 s.", "Together these used 4.7 vCPU-hours."]}}